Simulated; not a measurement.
{"formula": "Mg4Pd5Au", "space_group": "P4/mmm", "property": "orbital make-up of the electronic states", "method": {"name": "r²SCAN, with Löwdin's projections of the states", "program": "our DFT code", "known_error": "In our tests on 61 crystals, our DFT code and VASP agreed within 0.05 eV on a centre and 1 point on a share nine times in ten, but another choice of orbitals often changes a share by 10 to 60% of itself, and typically moves a centre by 0.1 eV, or by 0.3 for an early metal's d and 0.7 for a metal's p."}, "notes": ["Our DFT code projects the states on free atoms' orbitals, made orthogonal by Löwdin's method, and our own script averages over energy, so counts and shares are approximate.", "A shell's centre is the mean energy of the middle 80% of its filled states, over all its element's atoms, and its marks are the means around their 10% and 90% points. Its count includes its share of the bonds, so a formally empty shell has one too.", "Energies are from the Fermi level, and states are counted down to −12 eV. A shell may have gaps between its marks, so its centre is a mean and needn't be a level. Weight in a distant band can pull a mark far out, and the centre too.", "Densities of states are of both spins, and are converged to about 5%, except beside narrow peaks and in dips. Those at the Fermi level are averaged over about 0.1 eV, so beside a steep edge they take in its tail.", "These states are calculated without spin–orbit coupling, which would split Au 5d."], "caution": "Some of these results are doubtful; see the notes after them.", "structure": {"cell": {"a": 3.21, "c": 15.327}, "sites": [["Mg", "2g", 0, 0, 0.0999], ["Mg", "2g", 0, 0, 0.3018], ["Pd", "1c", 0.5, 0.5, 0], ["Pd", "2h", 0.5, 0.5, 0.1988], ["Pd", "2h", 0.5, 0.5, 0.3942], ["Au", "1b", 0, 0, 0.5]], "relaxed_in": "r²SCAN", "starting_structure": "a calculated one from the Alexandria database"}, "values": {"filled_shells": {"Pd 4d": {"electrons_per_atom": 9.6, "centre_eV": -3.05, "lower_mark_eV": -4.6, "upper_mark_eV": -1.7}, "Au 5d": {"electrons_per_atom": 9.8, "centre_eV": -4.11, "lower_mark_eV": -5.6, "upper_mark_eV": -1.7}}, "states_at_the_fermi_level_per_eV_per_atom": 0.29, "mean_states_per_eV_per_atom_in_ranges_from_the_fermi_level": {"−1.5 to 0 eV": 0.42, "−0.3 to 0 eV": 0.28, "0 to 0.3 eV": 0.29, "0 to 1.5 eV": 0.31}, "shares_at_the_fermi_level_percent": {"Pd 4d": 27, "Au 5d": 2, "the rest": 71}, "states_at_the_fermi_level_per_eV_per_atom_of_its_element": {"Pd 4d": 0.16, "Au 5d": 0.07}}, "ground_state": {"method": "r²SCAN", "program": "our DFT code", "energy_above_hull_meV_per_atom": 39, "magnetic_order": "none"}, "notes_on_the_results": {"notes": ["Within 1.5 eV of the Fermi level the density of states, per eV and atom and averaged over about 0.1 eV, is highest (1.15) at −1.40 eV. Within 1.5 eV of the Fermi level it is lowest (0.23) at −0.65 eV.", "The rest of the states lies in shells that aren't named, such as most elements' outer s, or in no orbital, as between the atoms. At the Fermi level it is so large that the named shells are a poor description. Most metals' empty p shells aren't projected on, so their neighbours' counts and shares take in part of that weight."]}, "run_times": {"this_property": ["Our DFT code, r²SCAN single point with density of states (10 atoms, 363 k-points, 2,000-point k-mesh for the density of states): 14 s on 16 vCPUs (AMD EPYC)."]}}